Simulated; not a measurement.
{"series": "Zr adatoms on faces of Pt", "what_changes": "the face", "about": "These values are gathered from the members' own records, and the series may have further members that aren't given here. A pair of members is compared in the methods that have both. The methods disagree on it if two put it in opposite orders, each by more than any stated margin, and it's otherwise too close to tell if one is within that margin. Signs are counted likewise. A percentage is null where the mean size is within the margin. Agreement between methods doesn't show that they're right.", "quantities": [{"quantity": "barrier for hopping, in the easiest direction, in eV", "methods_and_checks": ["Plane-wave PAW in the DFT code. Sites and paths were searched on a learned potential that was corrected to each member's first method, and were converged in every semilocal one, while any hybrid's values are single points. A barrier for hopping is the highest saddle on the lowest route that was found from the adatom's lowest site to a copy of it, less that site's energy. On flat faces, mostly of metals, r²SCAN+rVV10's barriers have a median error of 26% against 87 measurements, which misses our mark of 20%."], "members": [{"member": "Pt(100)", "r²SCAN+rVV10": 1.453, "PBEsol": 1.423, "RPBE": 1.354}, {"member": "Pt(111)", "note": "Its own record lists a doubt.", "r²SCAN+rVV10": 0.189, "PBEsol": 0.209, "RPBE": 0.176}], "agreement": {"margin": 0.02, "all methods": {"on_each_member's_sign": {"agree": 2, "disagree": 0}, "on_each_pair's_order": {"agree": 1, "disagree": 0}}, "PBEsol against r²SCAN+rVV10": {"on_each_member's_sign": {"agree": 2, "disagree": 0}, "on_each_pair's_order": {"agree": 1, "disagree": 0}, "mean_difference": -0.005, "mean_absolute_difference_as_percent_of_the_mean_size": 3.0, "mean_absolute_difference_in_changes_between_members_as_percent_of_their_mean_size": 4.0}, "RPBE against r²SCAN+rVV10": {"on_each_member's_sign": {"agree": 2, "disagree": 0}, "on_each_pair's_order": {"agree": 1, "disagree": 0}, "mean_difference": -0.056, "mean_absolute_difference_as_percent_of_the_mean_size": 6.8, "mean_absolute_difference_in_changes_between_members_as_percent_of_their_mean_size": 6.8}}}, {"quantity": "adsorption energy, in eV", "methods_and_checks": ["Plane-wave PAW in the DFT code. Sites and paths were searched on a learned potential that was corrected to each member's first method, and were converged in every semilocal one, while any hybrid's values are single points. An adsorption energy is from the clean slab and the free atom, and is negative where the atom binds. Against 26 measured adsorption energies of metal atoms, nearly all on metals, r²SCAN+rVV10's median error is 26% (0.53 eV; always guessing the measured median gives 15%), and it binds too strongly in 21. That misses our mark of 10%."], "members": [{"member": "Pt(100)", "r²SCAN+rVV10": -9.258, "PBEsol": -9.767, "RPBE": -8.455}, {"member": "Pt(111)", "note": "Its own record lists a doubt.", "r²SCAN+rVV10": -8.061, "PBEsol": -8.583, "RPBE": -7.438}], "agreement": {"margin": 0.02, "all methods": {"on_each_member's_sign": {"agree": 2, "disagree": 0}, "on_each_pair's_order": {"agree": 1, "disagree": 0}}, "PBEsol against r²SCAN+rVV10": {"on_each_member's_sign": {"agree": 2, "disagree": 0}, "on_each_pair's_order": {"agree": 1, "disagree": 0}, "mean_difference": -0.516, "mean_absolute_difference_as_percent_of_the_mean_size": 6.0, "mean_absolute_difference_in_changes_between_members_as_percent_of_their_mean_size": 1.1}, "RPBE against r²SCAN+rVV10": {"on_each_member's_sign": {"agree": 2, "disagree": 0}, "on_each_pair's_order": {"agree": 1, "disagree": 0}, "mean_difference": 0.713, "mean_absolute_difference_as_percent_of_the_mean_size": 8.2, "mean_absolute_difference_in_changes_between_members_as_percent_of_their_mean_size": 15.0}}}]}